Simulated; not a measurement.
{"formula": "MnGaSe3", "space_group": "Pnma", "property": "surface energy and work function", "of": {"face": "(0 0 1)", "termination": "Se, with Se at 0.21 Å and Mn at 0.29 Å beneath it as cut"}, "method": {"name": "r²SCAN on a slab", "program": "dft", "known_error": "In our r²SCAN tests on four faces of Fe and Ni, work functions were 0.25 to 1.0 eV too low, and Fe's mean surface energy matched measurement; other magnets' are untested."}, "notes": ["The slab was started in the crystal's magnetic order, and no other was tried at the face.", "The surface stress is rough: in our test on one face of a metal, it went from 0.8 to 1.9 N/m with the mesh and the thickness.", "The moments are sizes, for each element's outermost atoms, however deep those lie. Each is within a sphere whose radius is about 0.4 of its atom's shortest bond, so a change in that bond at the face changes the value by that alone.", "The cut breaks 5.2 Mn–Se (2.68 Å) bonds per nm², for the two new faces together.", "The slab is bare and stoichiometric. A learned potential (PET-OMat) chose its cut and starting positions, from which r²SCAN relaxed it. A reconstruction may have been missed, and no other thickness was tried.", "The remaining notes are on the crystal's structure and ground state.", "Without a U, r²SCAN can turn an insulating sulfide or selenide with moments into a metal, as r²SCAN did GaV₄S₈ in our tests, though most such metals had no gap in HSE06 either.", "r²SCAN can give a metal moments that are too large, or that the real one lacks, and can choose the wrong order."], "caution": "Some of these results are doubtful; see the notes after them.", "values": {"surface_energy_J_per_m2": 0.072, "work_function_eV": 5.27, "tensile_surface_stress_averaged_over_directions_N_per_m": 0.7, "outer_atoms_move_out_from_slab_middle_A": {"Se": 0.14}, "moment_within_spheres_of_topmost_atoms_μB": {"Mn": 3.93}, "their_moment_within_spheres_in_the_crystal_μB": {"Mn": 3.97}}, "structure": {"cell": {"a": 10.277, "b": 3.768, "c": 12.683}, "sites": [["Mn", "4c", 0.0983, 0.25, 0.1166], ["Ga", "4c", 0.2687, 0.25, 0.7976], ["Se", "4c", 0.0766, 0.25, 0.9063], ["Se", "4c", 0.0875, 0.25, 0.3247], ["Se", "4c", 0.2318, 0.25, 0.6102]], "relaxed_in": "r²SCAN", "starting_structure": "a calculated one from the Alexandria database", "slab": {"atoms": 20, "thickness_A": 12.7, "surface_cell": {"a": 3.77, "b": 10.28, "gamma": 90.0}}}, "ground_state": {"method": "r²SCAN", "program": "dft", "energy_above_hull_meV_per_atom": 32, "magnetic_order": "ferromagnetic", "kind_of_order_is_decided_in_this_method": false}, "notes_on_the_results": {"notes": ["The surface energy is so low that long-range dispersion forces, which r²SCAN lacks, may add much to it.", "The atoms of so soft a crystal can stay where the learned potential left them, with forces under the limit, so the outer atoms' moves are unsure.", "The remaining notes are on the crystal's structure and ground state.", "Started from a learned potential's guess instead, DFT relaxes the crystal into another form, with space group Pnma and 25.40 Å³ per atom, which is 4 meV per atom lower."]}, "run_times": {"this_property": ["The learned potential PET-OMat, first guess at the structure, which DFT may not use (20 atoms): 9 s on 4 vCPUs (AMD EPYC).", "The learned potential PET-OMat, screening and relaxations of candidate slabs, 3 runs (at most 96 atoms): from 62 s (1 face) to 4.2 min (13 faces) on 16 vCPUs, summing to 7.2 min.", "r²SCAN relaxation in a fixed cell, 5 runs (spin-polarised, cell with vacuum): from 69 s (40 atoms, 30 k-points, 7 steps) to 3.0 min (40 atoms, 20 k-points, 8 steps) on 16 vCPUs, summing to 11 min.", "r²SCAN single point, 8 runs (spin-polarised): from 41 s (20 atoms, 525 k-points) to 2.6 min (40 atoms, 75 k-points, cell with vacuum) on 16 vCPUs, summing to 12 min.", "Together these used 8.2 vCPU-hours.", "These runs were for 5 cuts of its faces together."]}}